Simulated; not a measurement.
{"formula": "TmTe", "space_group": "Fm-3m", "property": "relaxed structure and ground state", "method": {"name": "r²SCANh", "program": "dft", "in_general": "The crystal is relaxed with density functional theory in a plane-wave PAW code, using r²SCANh, a hybrid of r²SCAN with a tenth of exact exchange, with spin. DFT starts from a learned potential's guess (PET-MAD or PET-OMat) where that lies near the starting structure, and from the starting structure too where the guess goes far. A few collinear magnetic orders are tried wherever a moment survives, and the relaxation keeps the starting symmetry unless such an order lowers it. All this is at 0 K, for perfectly ordered crystals, without zero-point energy, spin–orbit coupling, a Hubbard U or long-range dispersion forces. Here r²SCAN relaxes each crystal first and searches its magnetic orders. r²SCANh then relaxes it again on a coarser k-mesh, and its energy is corrected to the usual mesh by the change that r²SCAN shows between the two. That leaves an error of about 2 meV per atom in an insulator, and up to 20 in a metal. Where both functionals give a crystal no moments and a gap of over 0.15 eV, and r²SCAN shows that the coarser mesh displaces its structure, that is corrected in the same way.", "caveats": ["The formation energy may be measured from another state of elemental Tm than the real one, which is trivalent (Temmerman et al., arXiv:cond-mat/0610263). With 4f in the valence, our tests mostly made that metal partly or wholly divalent.", "Its ground states have the 4f electrons of Tm in the valence, without multiplets, so a moment is a spin moment alone. The real Tm²⁺ ion also has a larger orbital moment."]}, "notes": ["The formation energy may be measured from another state of elemental Tm than the real one, which is trivalent (Temmerman et al., arXiv:cond-mat/0610263). With 4f in the valence, our tests mostly made that metal partly or wholly divalent.", "r²SCANh began from r²SCAN's result, and ran on a coarser k-mesh. Its energy is corrected to the usual mesh by the change that r²SCAN shows between the two, which in a metal leaves it uncertain by 5 to 20 meV per atom."], "caution": "Some of these results are doubtful; see the notes after them.", "values": {"volume_Å3_per_atom": 31.67, "density_g_per_cm3": 7.77, "formation_energy_eV_per_atom": -1.792, "magnetic_order": "ferrimagnetic", "net_spin_moment_μB_per_formula_unit": 0.03, "largest_atomic_spin_moment_μB": 1.12}, "structure": {"cell": {"a": 6.328}, "sites": [["Tm", "4a", 0, 0, 0], ["Te", "4b", 0.5, 0.5, 0.5]], "relaxed_in": "r²SCANh", "starting_structure": "a measured one from the Crystallography Open Database", "before_relaxation": {"space_group": "Fm-3m", "cell": {"a": 6.338}, "sites": [["Tm", "4a", 0, 0, 0], ["Te", "4b", 0.5, 0.5, 0.5]]}}, "measured": ["Measured at an unlisted temperature: a = 6.338 Å (Abdusalyamova et al., Journal of Alloys and Compounds 205, 107, 1994; COD 1539394). The relaxed volume is 0.5% smaller."], "notes_on_the_results": {"notes": ["Relaxed TmTe: space group Fm-3m, 2 atoms in the primitive cell, 31.67 Å³ per atom, 7.77 g/cm³", "Neighbours: Tm has 6 Te at 3.16 Å [TmTe₆ octahedron]. Te has 6 Tm at 3.16 Å.", "DFT ends in this structure both from the starting structure and from a learned potential's guess. Those two relaxations were in r²SCAN, from whose result r²SCANh went on.", "Formation energy: −1.792 eV per atom, from hcp Tm (space group P6_3/mmc, ferromagnetic in the lowest state that our search found in r²SCANh) and trigonal Te (space group P3_121).", "Tm's 4f electrons are in the valence, without spin–orbit coupling or multiplets, so its moment is a spin moment alone. The real Tm²⁺ ion also has a larger orbital moment.", "Magnetism: undecided, since r²SCANh can't rank its best parallel and opposed orders. The results here are for the one that is ferrimagnetic, with a net moment of 0.03 μB per formula unit (μ₀M = 0.006 T). Spins are opposed in half of the Tm–Tm pairs at 4.47 Å and in 2/3 at 6.33 Å. The pairs that Te bridges at over 140° are Tm–Te–Tm at 6.33 Å (180°), 2/3 opposed. The moments within atomic spheres, whose radii are about 0.4 of each atom's shortest bond and so grow with it, are Tm 1.12 and −1.07 μB. r²SCAN searched the magnetic orders from 14 collinear starts, and its best with opposed spins was then relaxed in r²SCANh, as were parallel spins. In r²SCANh it lies 4.7 meV per Tm below them, give or take 40 on these k-meshes, which is too little to rank them. The order that can't be ranked against this one has a net moment. In r²SCAN itself, the best order with opposed spins lies 4.8 meV per Tm below parallel spins.", "r²SCAN had relaxed the crystal to 30.60 Å³ per atom.", "Band gap (r²SCANh): not settled. The run ends with no gap, but an unscreened hybrid keeps a slight overlap of bands that its start had, so a gap of a few tenths of an eV isn't ruled out."], "on_the_method": {"caveats": ["Its ground state is ferrimagnetic by opposed spins, unequal in size or number, on sites that are all alike in the starting structure."]}}, "run_times": {"this_calculation": ["The learned potential PET-OMat, first guess at the structure, which DFT may not use (2 atoms): 6 s on 4 vCPUs (AMD EPYC).", "r²SCAN single point, 19 runs: from 4 s (2 atoms, 6×6×6 k-mesh, spin-polarised, light settings) to 5.8 min (4 atoms, 512 k-points, spin-polarised, light settings) on 4 vCPUs, summing to 15 min.", "r²SCAN single point, 3 runs (8 atoms, spin-polarised): from 74 s (336 k-points) to 3.3 min (864 k-points) on 16 vCPUs, summing to 7.8 min.", "r²SCAN relaxation, 4 runs (2 atoms, spin-polarised): from 25 s (8×8×8 k-mesh, 4 steps) to 2.7 min (12×12×12 k-mesh, 7 steps) on 4 vCPUs (Intel Xeon), summing to 5.2 min.", "r²SCAN relaxation (4 atoms, 1,728 k-points, spin-polarised, 4 steps): 2.6 min on 16 vCPUs (Intel Xeon).", "r²SCAN+U single point, 11 runs: from 5 s (2 atoms, 5×5×5 k-mesh, spin-polarised) to 1.9 min (8 atoms, 256 k-points, spin-polarised, light settings) on 4 vCPUs (Intel Xeon), summing to 4.8 min.", "r²SCAN+U single point (4 atoms, 1,728 k-points, spin-polarised): 46 s on 16 vCPUs (Intel Xeon).", "r²SCAN+U search for the lowest filling of the orbitals, 2 runs (spin-polarised, light settings): 21 s (4 atoms, 25 k-points) and 46 s (2 atoms, 4×4×4 k-mesh) on 4 vCPUs (Intel Xeon).", "r²SCANh single point, 2 runs (8 atoms, 128 k-points, spin-polarised): 15 min each on 32 vCPUs.", "r²SCANh single point, 2 runs (2 atoms, 8×8×8 k-mesh, spin-polarised): 53 to 97 s each on 16 vCPUs (Intel Xeon).", "PBEsol+U single point, 6 runs (spin-polarised): from 4 s (2 atoms, 4×4×4 k-mesh) to 18 s (8 atoms, 18 k-points) on 4 vCPUs (Intel Xeon), summing to 54 s.", "PBEsol+U search for the lowest filling of the orbitals, 2 runs (spin-polarised, light settings): 5 s (2 atoms, 4×4×4 k-mesh) and 80 s (8 atoms, 18 k-points) on 4 vCPUs (Intel Xeon).", "r²SCANh relaxation (8 atoms, 128 k-points, spin-polarised, 4 steps): 30 min on 32 vCPUs (Intel Xeon).", "r²SCANh relaxation (2 atoms, 8×8×8 k-mesh, spin-polarised, 4 steps): 3.4 min on 16 vCPUs (AMD EPYC).", "r²SCAN single point, with its SCF unconverged (8 atoms, 128 k-points, spin-polarised): 3.2 min on 4 vCPUs (AMD EPYC).", "Together these used 39 vCPU-hours."]}}